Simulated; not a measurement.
{"formula": "CuCrTiS4", "space_group": "Cm", "property": "magnetic ground state among collinear orders", "method": {"name": "r²SCAN", "program": "dft", "known_error": "On insulators without a U in our tests, it told rightly whether a magnet has a net moment or is an antiferromagnet in 124 of 135, missed measured ordered moments by 0.4 μB on average, and gave an order to 9 of 22 that really have none. Its competing phases and elements may have used any of our builds. Put on one zero, their energies agreed within 0.13 meV per atom in nine of ten, but about one magnetic run in fifty ended in another state."}, "notes": ["The moments are spins alone, and a site's is that within a sphere whose radius is about 0.4 of its atom's shortest bond.", "A label such as S3 counts that element's sites, in the structure's order."], "caution": "Some of these results are doubtful; see the notes after them.", "structure": {"cell": {"a": 12.937, "b": 3.458, "c": 5.938, "beta": 117.42}, "sites": [["Cu", "2a", 0, 0, 0], ["Cr", "2a", 0.2571, 0, 0.2693], ["Ti", "2a", 0.7455, 0, 0.7231], ["S", "2a", 0.1238, 0, 0.4528], ["S", "2a", 0.367, 0, 0.0349], ["S", "2a", 0.6376, 0, 0.9796], ["S", "2a", 0.8772, 0, 0.548]], "relaxed_in": "r²SCAN", "starting_structure": "a calculated one from the Alexandria database"}, "values": {"magnetic_order": "antiferromagnetic", "kind_of_order_is_decided_in_this_method": true, "net_moment_μB_per_formula_unit": 0.0, "site_moments_μB": {"Cr": [2.67, -2.67], "S3": [0.03, -0.03]}, "list_of_orders": [{"order": "the ground state's order (spins opposed in none of the Cr–Cr pairs at 3.46 Å, all at 5.94 Å and half at 6.69 Å)", "energy_meV_per_magnetic_atom": -3.9}, {"order": "spins opposed in none of the Cr–Cr pairs at 3.46 Å, half at 5.94 Å and 3/4 at 6.69 Å", "energy_meV_per_magnetic_atom": -3.2}, {"order": "spins opposed in none of the Cr–Cr pairs at 3.46 Å, none at 5.94 Å and all at 6.69 Å", "energy_meV_per_magnetic_atom": -2.1}, {"order": "spins opposed in half of the Cr–Cr pairs at 3.46 Å, none at 5.94 Å and 1/4 at 6.69 Å", "energy_meV_per_magnetic_atom": -0.2}, {"order": "parallel spins", "energy_meV_per_magnetic_atom": 0}, {"order": "spins opposed in all of the Cr–Cr pairs at 3.46 Å, none at 5.94 Å and half at 6.69 Å", "energy_meV_per_magnetic_atom": 4.6}]}, "ground_state": {"method": "r²SCAN", "program": "dft", "energy_above_hull_meV_per_atom": 80}, "notes_on_the_results": {"notes": ["By their coarse meshes of k-points, the list's energies can be several meV off.", "The crystal lies 80 meV per atom above another structure of this formula, one from the Materials Project in space group Imma.", "Spins are parallel out to 3.46 Å, and opposed in all of the Cr–Cr pairs at 5.94 Å and in half at 6.69 Å.", "This is the lowest state found from ten collinear starts. The list's distances and energies, per Cr, are from rougher runs with fewer k-points, on the structure relaxed from parallel spins. With the full k-points, and relaxed only where that promised a gain, this state lies 4.1 meV per Cr below parallel spins. Relaxing this order promised next to no gain, so its structure is the one to which the parallel start relaxed. The list leaves out further states, from +10.7 up.", "Calculated moments can open a gap as narrow as this crystal's in one that is really a metal, as r²SCAN's do in TaSe₂, though a real gap may also be wider."]}}